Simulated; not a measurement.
{"formula": "C10H13Cl2N3O4", "space_group": "P-1", "property": "electric field gradients and quadrupole couplings", "method": {"name": "r²SCAN+rVV10", "program": "dft", "known_error": "In our tests on 74 crystals, 83 quadrupole couplings of various elements lay typically 10% from the measured ones, and within 25% four times in five, though small ones can be far off."}, "notes": ["The gradients are for atoms at rest. Vzz is the tensor's principal value of largest size. A coupling is the size of eQVzz/h, for the isotope's tabulated quadrupole moment Q (Stone, IAEA, INDC(NDS)-0833, 2021). A site's number counts its element's sites in the structure's order.", "Our tests had no ²H, and no ¹⁴N in a molecule. Where water or a CH₃, NH₃ or NH₄ group turns, a measured coupling is an average, and can be far smaller.", "The remaining notes are on the crystal's structure and ground state.", "In a crystal of molecules, the gap in r²SCAN+rVV10 was typically 35 to 45% narrower than by G₀W₀ in our tests."], "caution": "Some of these results are doubtful; see the notes after them.", "structure": {"cell": {"a": 8.028, "b": 8.365, "c": 9.868, "alpha": 85.34, "beta": 74.97, "gamma": 74.5}, "sites": [["C", "2i", 0.0017, 0.2412, 0.4887], ["C", "2i", 0.0501, 0.8339, 0.6085], ["C", "2i", 0.091, 0.0687, 0.2742], ["C", "2i", 0.1246, 0.676, 0.3988], ["C", "2i", 0.1915, 0.3312, 0.9869], ["C", "2i", 0.2301, 0.8231, 0.5925], ["C", "2i", 0.3069, 0.6639, 0.3784], ["C", "2i", 0.2963, 0.1606, 0.9233], ["C", "2i", 0.3556, 0.7378, 0.4802], ["C", "2i", 0.4442, 0.3554, 0.8218], ["H", "2i", 0.0542, 0.3611, 0.9783], ["H", "2i", 0.1419, 0.2303, 0.4764], ["H", "2i", 0.1095, 0.8696, 0.9], ["H", "2i", 0.1502, 0.8583, 0.0466], ["H", "2i", 0.1944, 0.3372, 0.096], ["H", "2i", 0.2261, 0.1189, 0.8569], ["H", "2i", 0.2729, 0.8818, 0.6665], ["H", "2i", 0.259, 0.5676, 0.9159], ["H", "2i", 0.3214, 0.0667, 1.0037], ["H", "2i", 0.4, 0.1911, 0.2177], ["H", "2i", 0.4252, 0.8958, 0.2071], ["H", "2i", 0.4332, 0.4572, 0.2433], ["H", "2i", 0.4124, 0.7805, 0.8726], ["O", "2i", 0.0406, 0.0053, 0.1852], ["O", "2i", 0.1874, 0.8006, 0.9566], ["O", "2i", 0.2511, 0.0558, 0.2742], ["O", "2i", 0.463, 0.2735, 0.1725], ["N", "2i", 0.2888, 0.4433, 0.8989], ["N", "2i", 0.4331, 0.5772, 0.2649], ["N", "2i", 0.4617, 0.1939, 0.8388], ["Cl", "2i", 0.0551, 0.5875, 0.278], ["Cl", "2i", 0.4212, 0.2783, 0.5338]], "relaxed_in": "r²SCAN+rVV10", "starting_structure": "a measured one from the Crystallography Open Database"}, "values": {"sites": {"C1": {"Vzz_1e21_V_per_m2": 2.78, "asymmetry": 0.27}, "C2": {"Vzz_1e21_V_per_m2": 2.41, "asymmetry": 0.32}, "C3": {"Vzz_1e21_V_per_m2": 3.65, "asymmetry": 0.24}, "C4": {"Vzz_1e21_V_per_m2": -3.17, "asymmetry": 0.9}, "C5": {"Vzz_1e21_V_per_m2": 3.4, "asymmetry": 0.41}, "C6": {"Vzz_1e21_V_per_m2": 2.67, "asymmetry": 0.27}, "C7": {"Vzz_1e21_V_per_m2": -1.86, "asymmetry": 0.41}, "C8": {"Vzz_1e21_V_per_m2": 3.16, "asymmetry": 0.37}, "C9": {"Vzz_1e21_V_per_m2": -3.08, "asymmetry": 0.93}, "C10": {"Vzz_1e21_V_per_m2": 2.26, "asymmetry": 0.18}, "H1": {"Vzz_1e21_V_per_m2": 2.76, "asymmetry": 0.04, "isotope": "2H", "quadrupole_coupling_size_MHz": 0.191, "highest_NQR_line_MHz": 0.145}, "H2": {"Vzz_1e21_V_per_m2": 2.92, "asymmetry": 0.05, "isotope": "2H", "quadrupole_coupling_size_MHz": 0.202, "highest_NQR_line_MHz": 0.154}, "H3": {"Vzz_1e21_V_per_m2": 3.21, "asymmetry": 0.13, "isotope": "2H", "quadrupole_coupling_size_MHz": 0.222, "highest_NQR_line_MHz": 0.174}, "H4": {"Vzz_1e21_V_per_m2": 3.35, "asymmetry": 0.12, "isotope": "2H", "quadrupole_coupling_size_MHz": 0.231, "highest_NQR_line_MHz": 0.18}, "H5": {"Vzz_1e21_V_per_m2": 2.71, "asymmetry": 0.06, "isotope": "2H", "quadrupole_coupling_size_MHz": 0.187, "highest_NQR_line_MHz": 0.143}, "H6": {"Vzz_1e21_V_per_m2": 2.62, "asymmetry": 0.05, "isotope": "2H", "quadrupole_coupling_size_MHz": 0.181, "highest_NQR_line_MHz": 0.138}, "H7": {"Vzz_1e21_V_per_m2": 2.9, "asymmetry": 0.05, "isotope": "2H", "quadrupole_coupling_size_MHz": 0.2, "highest_NQR_line_MHz": 0.153}, "H8": {"Vzz_1e21_V_per_m2": 3.07, "asymmetry": 0.21, "isotope": "2H", "quadrupole_coupling_size_MHz": 0.212, "highest_NQR_line_MHz": 0.17}, "H9": {"Vzz_1e21_V_per_m2": 2.72, "asymmetry": 0.04, "isotope": "2H", "quadrupole_coupling_size_MHz": 0.188, "highest_NQR_line_MHz": 0.143}, "H10": {"Vzz_1e21_V_per_m2": 3.72, "asymmetry": 0.12, "isotope": "2H", "quadrupole_coupling_size_MHz": 0.257, "highest_NQR_line_MHz": 0.201}, "H11": {"Vzz_1e21_V_per_m2": 2.52, "asymmetry": 0.24, "isotope": "2H", "quadrupole_coupling_size_MHz": 0.174, "highest_NQR_line_MHz": 0.141}, "H12": {"Vzz_1e21_V_per_m2": 2.32, "asymmetry": 0.3, "isotope": "2H", "quadrupole_coupling_size_MHz": 0.161, "highest_NQR_line_MHz": 0.133}, "H13": {"Vzz_1e21_V_per_m2": 3.37, "asymmetry": 0.13, "isotope": "2H", "quadrupole_coupling_size_MHz": 0.233, "highest_NQR_line_MHz": 0.182}, "O1": {"Vzz_1e21_V_per_m2": -12.9, "asymmetry": 0.57, "isotope": "17O", "quadrupole_coupling_size_MHz": 7.97, "highest_NQR_line_MHz": 2.26}, "O2": {"Vzz_1e21_V_per_m2": -12.6, "asymmetry": 0.82, "isotope": "17O", "quadrupole_coupling_size_MHz": 7.83, "highest_NQR_line_MHz": 2.13}, "O3": {"Vzz_1e21_V_per_m2": -13.3, "asymmetry": 0.55, "isotope": "17O", "quadrupole_coupling_size_MHz": 8.25, "highest_NQR_line_MHz": 2.35}, "O4": {"Vzz_1e21_V_per_m2": -13.8, "asymmetry": 0.81, "isotope": "17O", "quadrupole_coupling_size_MHz": 8.51, "highest_NQR_line_MHz": 2.32}, "N1": {"Vzz_1e21_V_per_m2": -9.03, "asymmetry": 0.3, "isotope": "14N", "quadrupole_coupling_size_MHz": 4.46, "highest_NQR_line_MHz": 3.68}, "N2": {"Vzz_1e21_V_per_m2": -9.37, "asymmetry": 0.51, "isotope": "14N", "quadrupole_coupling_size_MHz": 4.63, "highest_NQR_line_MHz": 4.06}, "N3": {"Vzz_1e21_V_per_m2": -8.19, "asymmetry": 0.43, "isotope": "14N", "quadrupole_coupling_size_MHz": 4.05, "highest_NQR_line_MHz": 3.48}, "Cl1": {"Vzz_1e21_V_per_m2": 35.8, "asymmetry": 0.13, "Vzz_axis": "towards a neighbouring C", "isotope": "35Cl", "quadrupole_coupling_size_MHz": 70.6, "highest_NQR_line_MHz": 35.4}, "Cl2": {"Vzz_1e21_V_per_m2": 36.0, "asymmetry": 0.15, "Vzz_axis": "towards a neighbouring C", "isotope": "35Cl", "quadrupole_coupling_size_MHz": 71.2, "highest_NQR_line_MHz": 35.7}}}, "ground_state": {"method": "r²SCAN+rVV10", "program": "dft", "energy_above_hull_meV_per_atom": 228, "magnetic_order": "none"}, "notes_on_the_results": {"notes": ["By Löwdin's projections, Cl1's p orbital along the axis of Vzz holds 1.27 electrons, and the two across it 1.93 each on average; Cl2's p orbital along the axis of Vzz holds 1.27 electrons, and the two across it 1.93 each on average. These counts move charge from anions to cations, so they compare only between sites with like neighbours, and to about 0.03 electron. In our tests such counts followed large changes of a gradient, but not always those of about 10%.", "Where the asymmetry is near 1, Vzz's sign and axis say little.", "The remaining notes are on the crystal's structure and ground state.", "Its volume ends 8% smaller than in the measured structure from which it began. The calculation leaves out thermal and zero-point expansion."]}, "run_times": {"this_property": ["r²SCAN+rVV10 single point with electric field gradients (64 atoms, 75 k-points): 45 s on 16 vCPUs (Intel Xeon).", "r²SCAN+rVV10 single point (64 atoms, 75 k-points): 73 s on 16 vCPUs (Intel Xeon).", "Together these used 31 vCPU-minutes."]}}